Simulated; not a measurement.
{"material": "amorphous Hf₀.₅Si₀.₅O₁.₇₁N₀.₁₉ on GaN", "family": "amorphous insulators on GaN and silicon carbide", "design": {"channel": "GaN", "host": "Hf", "guest": "Si", "share": 0.5, "nitrogen": 0.1}, "what": "one periodic stack of amorphous Hf₀.₅Si₀.₅O₁.₇₁N₀.₁₉ and GaN(0001), with two interfaces", "formula": "Ga120Hf19H18N128O73Si19", "method": "Quenched from the melt with the learned potential PET-MAD, and partly relaxed in r²SCAN with the channel's inner planes held. The barriers use this stack's line-up, HSE06 edges for the channel, and dielectric-dependent PBE0 edges for the vibrating glass. The channel is two mirrored halves, whose backs are capped with hydrogen and face each other across a gap.", "check_against_measurements": {"summary": "Barriers for holes were compared with 18 photoemission values from three groups, mostly of simple oxides on GaN. A change of insulator within one group's values was 0.63 eV off, against 1.03 eV for predicting no change, but among the metal oxides alone it was hardly better than predicting no change. Barriers for electrons failed the same check (1.6 eV off, no better than no change), and oxynitrides, the interface's own dipole and the other properties are unchecked.", "properties": {"barrier for holes": {"bar": "missed, with an error in a change of 0.63 eV, where 0.5 was allowed and predicting no change gives 1.03", "least_change_taken_as_resolved": "0.65 eV"}}, "failed": {"barrier for electrons": "an error in a change of 1.63 eV, against a bar of 0.50 and 1.60 for predicting no change"}}, "known_limit": "Against 12 measured cases on GaN and SiC, ten of this method's conduction edges were within about 0.8 eV, as often high as low. MgO's was about 3 eV too low, and that of an oxide of Al and Ti 1.5 eV too high. So a change in the barrier for electrons between insulators was no better than predicting none.", "caveats": ["By our own rule, a cell is partly crystallised if its cations' strongest Bragg peak is over half a perfect crystal's. Glassy ones have 0.15 to 0.4 of it, and some lie between.", "The hybrid's gaps of these glasses can miss those of real films by about 2 eV either way. Silica's is 9.9 eV against a measured 8.9 (Afanas'ev and Stesmans, 2000), and MgO's barriers on GaN are 2.3 eV for holes and 0.1 for electrons, against a measured 1.2 and 2.8 (Supardan and colleagues, 2019)."], "against_photoemission": "This very pair wasn't compared. In the check's HfO₂ on GaN, the barrier for holes is 0.31 eV above the median of 2 series of measurements (whose values span 1.3 eV). In the check's SiO₂ on GaN, the barrier for holes is within 0.1 eV of the median of 2 series of measurements (whose values span 1.2 eV). Nitrogen moves the valence edge, and this design may miss by another amount.", "quench_ps": 13.8, "partly_crystallised": false, "strongest_bragg_peak_of_the_cations": 0.201, "barriers_ev": {"electrons": 2.596, "holes": 0.599}, "r2scan_gap_at_one_k_point_ev": 1.611, "largest_force_left_ev_angstrom": 0.113, "structure_from_learned_potential": {"lattice_angstrom": [[9.567, 5.524, 0.0], [-9.567, 5.524, 0.0], [0.0, 0.0, 46.742]], "sites_fractional": [["Ga", 0.9984, 0.5017, 0.5964], ["Ga", 0.1556, 0.8261, 0.604], ["Ga", 0.9815, 0.9866, 0.6001], ["Ga", 0.155, 0.3269, 0.6022], ["Ga", 0.3357, 0.6664, 0.5938], ["Ga", 0.3255, 0.1624, 0.6021], ["Ga", 0.4977, 0.4966, 0.599], ["Ga", 0.6898, 0.8368, 0.6016], ["Ga", 0.498, 0.9997, 0.6021], ["Ga", 0.6622, 0.3316, 0.5981], ["Ga", 0.8283, 0.6749, 0.6037], ["Ga", 0.8308, 0.1731, 0.5999], ["N", 0.1705, 0.6714, 0.5864], ["N", 0.3254, 0.993, 0.589], ["N", 0.1564, 0.1596, 0.5888], ["N", 0.3269, 0.4937, 0.5876], ["N", 0.5085, 0.8335, 0.5895], ["N", 0.4909, 0.3264, 0.5858], ["N", 0.6619, 0.6623, 0.5855], ["N", 0.8305, 0.0109, 0.5847], ["N", 0.6612, 0.165, 0.5861], ["N", 0.8299, 0.504, 0.5872], ["N", 0.0003, 0.8289, 0.5857], ["N", 0.9984, 0.335, 0.5846], ["Ga", 0.1661, 0.6687, 0.544], ["Ga", 0.3314, 0.9987, 0.5463], ["Ga", 0.165, 0.1651, 0.546], ["Ga", 0.3323, 0.4971, 0.5445], ["Ga", 0.5042, 0.836, 0.5453], ["Ga", 0.4983, 0.3316, 0.5445], ["Ga", 0.6674, 0.6667, 0.5447], ["Ga", 0.8333, 0.0018, 0.5441], ["Ga", 0.6666, 0.1664, 0.5447], ["Ga", 0.8321, 0.5017, 0.5451], ["Ga", 0.0002, 0.8323, 0.545], ["Ga", 0.9997, 0.3324, 0.5441], ["N", 0.0, 0.5, 0.531], ["N", 0.1667, 0.8333, 0.531], ["N", 0.0, 0.0, 0.531], ["N", 0.1667, 0.3333, 0.531], ["N", 0.3333, 0.6667, 0.531], ["N", 0.3333, 0.1667, 0.531], ["N", 0.5, 0.5, 0.531], ["N", 0.6667, 0.8333, 0.531], ["N", 0.5, 0.0, 0.531], ["N", 0.6667, 0.3333, 0.531], ["N", 0.8333, 0.6667, 0.531], ["N", 0.8333, 0.1667, 0.531], ["Ga", 0.0, 0.5, 0.4891], ["Ga", 0.1667, 0.8333, 0.4891], ["Ga", 0.0, 0.0, 0.4891], ["Ga", 0.1667, 0.3333, 0.4891], ["Ga", 0.3333, 0.6667, 0.4891], ["Ga", 0.3333, 0.1667, 0.4891], ["Ga", 0.5, 0.5, 0.4891], ["Ga", 0.6667, 0.8333, 0.4891], ["Ga", 0.5, 0.0, 0.4891], ["Ga", 0.6667, 0.3333, 0.4891], ["Ga", 0.8333, 0.6667, 0.4891], ["Ga", 0.8333, 0.1667, 0.4891], ["N", 0.1667, 0.6667, 0.4754], ["N", 0.3333, 1.0, 0.4754], ["N", 0.1667, 0.1667, 0.4754], ["N", 0.3333, 0.5, 0.4754], ["N", 0.5, 0.8333, 0.4754], ["N", 0.5, 0.3333, 0.4754], ["N", 0.6667, 0.6667, 0.4754], ["N", 0.8333, 1.0, 0.4754], ["N", 0.6667, 0.1667, 0.4754], ["N", 0.8333, 0.5, 0.4754], ["N", 0.0, 0.8333, 0.4754], ["N", 1.0, 0.3333, 0.4754], ["Ga", 0.1667, 0.6667, 0.4336], ["Ga", 0.3333, 1.0, 0.4336], ["Ga", 0.1667, 0.1667, 0.4336], ["Ga", 0.3333, 0.5, 0.4336], ["Ga", 0.5, 0.8333, 0.4336], ["Ga", 0.5, 0.3333, 0.4336], ["Ga", 0.6667, 0.6667, 0.4336], ["Ga", 0.8333, 1.0, 0.4336], ["Ga", 0.6667, 0.1667, 0.4336], ["Ga", 0.8333, 0.5, 0.4336], ["Ga", 0.0, 0.8333, 0.4336], ["Ga", 1.0, 0.3333, 0.4336], ["N", 0.0, 0.5, 0.4199], ["N", 0.1667, 0.8333, 0.4199], ["N", 0.0, 0.0, 0.4199], ["N", 0.1667, 0.3333, 0.4199], ["N", 0.3333, 0.6667, 0.4199], ["N", 0.3333, 0.1667, 0.4199], ["N", 0.5, 0.5, 0.4199], ["N", 0.6667, 0.8333, 0.4199], ["N", 0.5, 0.0, 0.4199], ["N", 0.6667, 0.3333, 0.4199], ["N", 0.8333, 0.6667, 0.4199], ["N", 0.8333, 0.1667, 0.4199], ["Ga", 0.0, 0.5, 0.378], ["Ga", 0.1667, 0.8333, 0.378], ["Ga", 0.0, 0.0, 0.378], ["Ga", 0.1667, 0.3333, 0.378], ["Ga", 0.3333, 0.6667, 0.378], ["Ga", 0.3333, 0.1667, 0.378], ["Ga", 0.5, 0.5, 0.378], ["Ga", 0.6667, 0.8333, 0.378], ["Ga", 0.5, 0.0, 0.378], ["Ga", 0.6667, 0.3333, 0.378], ["Ga", 0.8333, 0.6667, 0.378], ["Ga", 0.8333, 0.1667, 0.378], ["N", 0.1667, 0.6667, 0.3643], ["N", 0.3333, 1.0, 0.3643], ["N", 0.1667, 0.1667, 0.3643], ["N", 0.3333, 0.5, 0.3643], ["N", 0.5, 0.8333, 0.3643], ["N", 0.5, 0.3333, 0.3643], ["N", 0.6667, 0.6667, 0.3643], ["N", 0.8333, 1.0, 0.3643], ["N", 0.6667, 0.1667, 0.3643], ["N", 0.8333, 0.5, 0.3643], ["N", 0.0, 0.8333, 0.3643], ["N", 1.0, 0.3333, 0.3643], ["H", 0.3333, 1.0, 0.3425], ["H", 0.1667, 0.1667, 0.3425], ["H", 0.3333, 0.5, 0.3425], ["H", 0.5, 0.8333, 0.3425], ["H", 0.6667, 0.6667, 0.3425], ["H", 0.6667, 0.1667, 0.3425], ["H", 0.8333, 0.5, 0.3425], ["H", 0.0, 0.8333, 0.3425], ["H", 1.0, 0.3333, 0.3425], ["Ga", 0.9973, 0.4949, 0.0011], ["Ga", 0.1716, 0.8334, 0.0026], ["Ga", 0.0031, 0.9961, 0.0006], ["Ga", 0.1635, 0.3356, 0.9994], ["Ga", 0.3306, 0.6657, 0.9984], ["Ga", 0.3345, 0.1689, 0.0018], ["Ga", 0.4967, 0.5007, 0.9954], ["Ga", 0.6662, 0.8332, 0.005], ["Ga", 0.4994, 0.0038, 0.001], ["Ga", 0.6629, 0.3355, 0.9992], ["Ga", 0.8366, 0.6625, 0.0003], ["Ga", 0.8286, 0.171, 0.0001], ["N", 0.1659, 0.6616, 0.0144], ["N", 0.3332, 0.0021, 0.0156], ["N", 0.1613, 0.1658, 0.0127], ["N", 0.3343, 0.5022, 0.0127], ["N", 0.4992, 0.8318, 0.0136], ["N", 0.4995, 0.3407, 0.0143], ["N", 0.6689, 0.6659, 0.0112], ["N", 0.8356, 0.0006, 0.0114], ["N", 0.6621, 0.1688, 0.0144], ["N", 0.833, 0.4995, 0.0148], ["N", 0.9994, 0.8313, 0.0137], ["N", 0.9974, 0.3302, 0.0149], ["Ga", 0.1665, 0.6649, 0.0558], ["Ga", 0.3338, 0.0009, 0.0564], ["Ga", 0.1666, 0.1676, 0.0554], ["Ga", 0.3342, 0.5005, 0.0546], ["Ga", 0.498, 0.8327, 0.056], ["Ga", 0.5008, 0.3352, 0.0552], ["Ga", 0.666, 0.6639, 0.0553], ["Ga", 0.8349, 0.0018, 0.0557], ["Ga", 0.6657, 0.1677, 0.0556], ["Ga", 0.8331, 0.4991, 0.0559], ["Ga", 0.9999, 0.8327, 0.056], ["Ga", 0.0002, 0.3334, 0.0558], ["N", 0.0, 0.5, 0.0693], ["N", 0.1667, 0.8333, 0.0693], ["N", 0.0, 0.0, 0.0693], ["N", 0.1667, 0.3333, 0.0693], ["N", 0.3333, 0.6667, 0.0693], ["N", 0.3333, 0.1667, 0.0693], ["N", 0.5, 0.5, 0.0693], ["N", 0.6667, 0.8333, 0.0693], ["N", 0.5, 0.0, 0.0693], ["N", 0.6667, 0.3333, 0.0693], ["N", 0.8333, 0.6667, 0.0693], ["N", 0.8333, 0.1667, 0.0693], ["Ga", 0.0, 0.5, 0.1111], ["Ga", 0.1667, 0.8333, 0.1111], ["Ga", 0.0, 0.0, 0.1111], ["Ga", 0.1667, 0.3333, 0.1111], ["Ga", 0.3333, 0.6667, 0.1111], ["Ga", 0.3333, 0.1667, 0.1111], ["Ga", 0.5, 0.5, 0.1111], ["Ga", 0.6667, 0.8333, 0.1111], ["Ga", 0.5, 0.0, 0.1111], ["Ga", 0.6667, 0.3333, 0.1111], ["Ga", 0.8333, 0.6667, 0.1111], ["Ga", 0.8333, 0.1667, 0.1111], ["N", 0.1667, 0.6667, 0.1248], ["N", 0.3333, 1.0, 0.1248], ["N", 0.1667, 0.1667, 0.1248], ["N", 0.3333, 0.5, 0.1248], ["N", 0.5, 0.8333, 0.1248], ["N", 0.5, 0.3333, 0.1248], ["N", 0.6667, 0.6667, 0.1248], ["N", 0.8333, 1.0, 0.1248], ["N", 0.6667, 0.1667, 0.1248], ["N", 0.8333, 0.5, 0.1248], ["N", 0.0, 0.8333, 0.1248], ["N", 1.0, 0.3333, 0.1248], ["Ga", 0.1667, 0.6667, 0.1667], ["Ga", 0.3333, 1.0, 0.1667], ["Ga", 0.1667, 0.1667, 0.1667], ["Ga", 0.3333, 0.5, 0.1667], ["Ga", 0.5, 0.8333, 0.1667], ["Ga", 0.5, 0.3333, 0.1667], ["Ga", 0.6667, 0.6667, 0.1667], ["Ga", 0.8333, 1.0, 0.1667], ["Ga", 0.6667, 0.1667, 0.1667], ["Ga", 0.8333, 0.5, 0.1667], ["Ga", 0.0, 0.8333, 0.1667], ["Ga", 1.0, 0.3333, 0.1667], ["N", 0.0, 0.5, 0.1804], ["N", 0.1667, 0.8333, 0.1804], ["N", 0.0, 0.0, 0.1804], ["N", 0.1667, 0.3333, 0.1804], ["N", 0.3333, 0.6667, 0.1804], ["N", 0.3333, 0.1667, 0.1804], ["N", 0.5, 0.5, 0.1804], ["N", 0.6667, 0.8333, 0.1804], ["N", 0.5, 0.0, 0.1804], ["N", 0.6667, 0.3333, 0.1804], ["N", 0.8333, 0.6667, 0.1804], ["N", 0.8333, 0.1667, 0.1804], ["Ga", 0.0, 0.5, 0.2223], ["Ga", 0.1667, 0.8333, 0.2223], ["Ga", 0.0, 0.0, 0.2223], ["Ga", 0.1667, 0.3333, 0.2223], ["Ga", 0.3333, 0.6667, 0.2223], ["Ga", 0.3333, 0.1667, 0.2223], ["Ga", 0.5, 0.5, 0.2223], ["Ga", 0.6667, 0.8333, 0.2223], ["Ga", 0.5, 0.0, 0.2223], ["Ga", 0.6667, 0.3333, 0.2223], ["Ga", 0.8333, 0.6667, 0.2223], ["Ga", 0.8333, 0.1667, 0.2223], ["N", 0.1667, 0.6667, 0.236], ["N", 0.3333, 1.0, 0.236], ["N", 0.1667, 0.1667, 0.236], ["N", 0.3333, 0.5, 0.236], ["N", 0.5, 0.8333, 0.236], ["N", 0.5, 0.3333, 0.236], ["N", 0.6667, 0.6667, 0.236], ["N", 0.8333, 1.0, 0.236], ["N", 0.6667, 0.1667, 0.236], ["N", 0.8333, 0.5, 0.236], ["N", 0.0, 0.8333, 0.236], ["N", 1.0, 0.3333, 0.236], ["H", 0.3333, 1.0, 0.2578], ["H", 0.1667, 0.1667, 0.2578], ["H", 0.3333, 0.5, 0.2578], ["H", 0.5, 0.8333, 0.2578], ["H", 0.6667, 0.6667, 0.2578], ["H", 0.6667, 0.1667, 0.2578], ["H", 0.8333, 0.5, 0.2578], ["H", 0.0, 0.8333, 0.2578], ["H", 1.0, 0.3333, 0.2578], ["O", 0.773, 0.1792, 0.8445], ["Hf", 0.4279, 0.419, 0.7097], ["O", 0.7931, 0.5983, 0.6467], ["Hf", 0.4407, 0.7698, 0.8673], ["O", 0.0546, 0.7926, 0.7591], ["O", 0.8663, 0.8581, 0.7467], ["O", 0.8156, 0.5078, 0.7572], ["O", 0.4264, 0.3647, 0.8583], ["O", 0.2276, 0.6663, 0.6942], ["O", 0.0244, 0.31, 0.8293], ["O", 0.4312, 0.8213, 0.8267], ["O", 0.0504, 0.7465, 0.9128], ["O", 0.8137, 0.1893, 0.8999], ["O", 0.3351, 0.885, 0.9154], ["Si", 0.6944, 0.1468, 0.8757], ["O", 0.1559, 0.379, 0.9618], ["O", 0.1767, 0.129, 0.8443], ["Si", 0.2474, 0.132, 0.6729], ["N", 0.842, 0.8555, 0.6277], ["Hf", 0.7195, 0.9175, 0.7629], ["O", 0.7599, 0.7414, 0.8848], ["O", 0.4711, 0.4414, 0.8046], ["O", 0.9898, 0.1343, 0.935], ["O", 0.6106, 0.4833, 0.907], ["O", 0.8841, 0.9712, 0.8484], ["Si", 0.008, 0.7758, 0.8196], ["Hf", 0.8624, 0.6738, 0.7336], ["O", 0.289, 0.7622, 0.7577], ["N", 0.4933, 0.6394, 0.8426], ["Si", 0.571, 0.0633, 0.7253], ["O", 0.6411, 0.1633, 0.6981], ["O", 0.9549, 0.6827, 0.6967], ["Hf", 0.3214, 0.4087, 0.7775], ["O", 0.7675, 0.859, 0.9361], ["O", 0.6359, 0.258, 0.8746], ["O", 0.4171, 0.32, 0.7494], ["Si", 0.9905, 0.3425, 0.6505], ["O", 0.8358, 0.3726, 0.8053], ["O", 0.303, 0.3313, 0.9127], ["Hf", 0.9391, 0.2844, 0.9329], ["O", 0.2419, 0.6896, 0.8722], ["O", 0.7788, 0.7953, 0.6902], ["O", 0.807, 0.1839, 0.9628], ["O", 0.6754, 0.5308, 0.8439], ["O", 0.4996, 0.0144, 0.6404], ["O", 0.5976, 0.791, 0.7305], ["Si", 0.3323, 0.8442, 0.9489], ["Hf", 0.0605, 0.6103, 0.6727], ["Hf", 0.7283, 0.457, 0.8773], ["O", 0.0558, 0.5706, 0.78], ["O", 0.0281, 0.4971, 0.6348], ["Hf", 0.9291, 0.8195, 0.6622], ["O", 0.1587, 0.2109, 0.7866], ["O", 0.2196, 0.0668, 0.7432], ["O", 0.6548, 0.5906, 0.7255], ["O", 0.3304, 0.6926, 0.9571], ["O", 0.1187, 0.4699, 0.9123], ["O", 0.4618, 0.9094, 0.7137], ["Hf", 0.5243, 0.1609, 0.6663], ["O", 0.4826, 0.615, 0.6921], ["Si", 0.6333, 0.4682, 0.652], ["N", 0.1724, 0.809, 0.8106], ["Si", 0.898, 0.8659, 0.8701], ["Si", 0.9308, 0.9737, 0.9292], ["O", 0.5717, 0.3987, 0.6833], ["Si", 0.892, 0.5132, 0.7866], ["O", 0.12, 0.321, 0.6408], ["O", 0.4581, 0.6626, 0.9056], ["N", 0.5456, 0.9907, 0.8811], ["O", 0.6381, 0.332, 0.6378], ["O", 0.9551, 0.4657, 0.9623], ["O", 0.0854, 0.0097, 0.6714], ["Si", 0.3767, 0.1573, 0.7559], ["Hf", 0.0113, 0.1271, 0.8213], ["N", 0.6682, 0.3819, 0.9604], ["Si", 0.8937, 0.3351, 0.8341], ["Hf", 0.2996, 0.2104, 0.8801], ["Si", 0.4576, 0.7034, 0.8117], ["O", 0.8852, 0.635, 0.8063], ["O", 0.4183, 0.1584, 0.9085], ["Hf", 0.2621, 0.0159, 0.8237], ["O", 0.3233, 0.0265, 0.8656], ["N", 0.8589, 0.4737, 0.9122], ["Hf", 0.0579, 0.587, 0.8912], ["O", 0.9877, 0.4046, 0.6818], ["O", 0.4925, 0.126, 0.7446], ["O", 0.6822, 0.0583, 0.7476], ["O", 0.5914, 0.7875, 0.7904], ["O", 0.268, 0.2704, 0.6901], ["N", 0.1803, 0.8213, 0.9633], ["O", 0.3403, 0.5036, 0.7386], ["Si", 0.8302, 0.4845, 0.9467], ["O", 0.0847, 0.7711, 0.6426], ["O", 0.4703, 0.969, 0.9632], ["Si", 0.1574, 0.7395, 0.7759], ["Hf", 0.2995, 0.4959, 0.9329], ["Si", 0.4158, 0.0181, 0.8934], ["Hf", 0.3681, 0.7113, 0.7236], ["Si", 0.5196, 0.5018, 0.8368], ["O", 0.5242, 0.5045, 0.6374], ["Si", 0.6348, 0.7072, 0.7069], ["O", 0.3628, 0.1229, 0.7908], ["O", 0.9233, 0.4629, 0.8574], ["O", 0.3309, 0.1737, 0.6416], ["Si", 0.0398, 0.7907, 0.9447], ["O", 0.8825, 0.6567, 0.9585], ["O", 0.0431, 0.9362, 0.8074], ["Hf", 0.0494, 0.9914, 0.7653], ["O", 0.8989, 0.0412, 0.7849], ["O", 0.9812, 0.7925, 0.8536], ["N", 0.4872, 0.523, 0.9546], ["O", 0.0135, 0.9248, 0.9529], ["Hf", 0.4828, 0.3319, 0.9388], ["O", 0.3269, 0.5744, 0.7952], ["O", 0.3454, 0.1959, 0.9641], ["Hf", 0.6299, 0.6703, 0.919], ["O", 0.8448, 0.2159, 0.6384], ["O", 0.9913, 0.9618, 0.8977], ["O", 0.3503, 0.0878, 0.689]]}, "structure_after_r2scan": {"lattice_angstrom": [[9.567, 5.524, 0.0], [-9.567, 5.524, 0.0], [0.0, 0.0, 46.742]], "sites_fractional": [["Ga", 0.9998, 0.5023, 0.5968], ["Ga", 0.1573, 0.827, 0.6036], ["Ga", 0.9837, 0.9876, 0.6003], ["Ga", 0.1569, 0.3273, 0.6019], ["Ga", 0.3367, 0.6669, 0.5943], ["Ga", 0.3278, 0.1638, 0.602], ["Ga", 0.4995, 0.4973, 0.599], ["Ga", 0.6915, 0.8377, 0.602], ["Ga", 0.5, 0.0011, 0.6023], ["Ga", 0.6639, 0.3325, 0.598], ["Ga", 0.8303, 0.6762, 0.604], ["Ga", 0.8325, 0.1741, 0.6], ["N", 0.1715, 0.6716, 0.5864], ["N", 0.3276, 0.9944, 0.5889], ["N", 0.1584, 0.1603, 0.5886], ["N", 0.3287, 0.4946, 0.5876], ["N", 0.5095, 0.8342, 0.5896], ["N", 0.4929, 0.3275, 0.5857], ["N", 0.6639, 0.6636, 0.5857], ["N", 0.8322, 0.0113, 0.5848], ["N", 0.6632, 0.1663, 0.5861], ["N", 0.8318, 0.5048, 0.5872], ["N", 0.0017, 0.8295, 0.5856], ["N", 0.9999, 0.336, 0.5846], ["Ga", 0.1663, 0.6687, 0.5442], ["Ga", 0.3315, 0.9988, 0.5464], ["Ga", 0.1651, 0.165, 0.546], ["Ga", 0.3324, 0.4972, 0.5446], ["Ga", 0.5044, 0.8362, 0.5455], ["Ga", 0.4985, 0.3318, 0.5446], ["Ga", 0.6677, 0.6669, 0.5448], ["Ga", 0.8335, 0.002, 0.5443], ["Ga", 0.6668, 0.1665, 0.5448], ["Ga", 0.8324, 0.5019, 0.5452], ["Ga", 0.0002, 0.8323, 0.545], ["Ga", 0.9998, 0.3325, 0.5441], ["N", 0.0, 0.5, 0.531], ["N", 0.1667, 0.8333, 0.531], ["N", 0.0, 0.0, 0.531], ["N", 0.1667, 0.3333, 0.531], ["N", 0.3333, 0.6667, 0.531], ["N", 0.3333, 0.1667, 0.531], ["N", 0.5, 0.5, 0.531], ["N", 0.6667, 0.8333, 0.531], ["N", 0.5, 0.0, 0.531], ["N", 0.6667, 0.3333, 0.531], ["N", 0.8333, 0.6667, 0.531], ["N", 0.8333, 0.1667, 0.531], ["Ga", 0.0, 0.5, 0.4891], ["Ga", 0.1667, 0.8333, 0.4891], ["Ga", 0.0, 0.0, 0.4891], ["Ga", 0.1667, 0.3333, 0.4891], ["Ga", 0.3333, 0.6667, 0.4891], ["Ga", 0.3333, 0.1667, 0.4891], ["Ga", 0.5, 0.5, 0.4891], ["Ga", 0.6667, 0.8333, 0.4891], ["Ga", 0.5, 0.0, 0.4891], ["Ga", 0.6667, 0.3333, 0.4891], ["Ga", 0.8333, 0.6667, 0.4891], ["Ga", 0.8333, 0.1667, 0.4891], ["N", 0.1667, 0.6667, 0.4754], ["N", 0.3333, 1.0, 0.4754], ["N", 0.1667, 0.1667, 0.4754], ["N", 0.3333, 0.5, 0.4754], ["N", 0.5, 0.8333, 0.4754], ["N", 0.5, 0.3333, 0.4754], ["N", 0.6667, 0.6667, 0.4754], ["N", 0.8333, 1.0, 0.4754], ["N", 0.6667, 0.1667, 0.4754], ["N", 0.8333, 0.5, 0.4754], ["N", 0.0, 0.8333, 0.4754], ["N", 1.0, 0.3333, 0.4754], ["Ga", 0.1667, 0.6667, 0.4336], ["Ga", 0.3333, 1.0, 0.4336], ["Ga", 0.1667, 0.1667, 0.4336], ["Ga", 0.3333, 0.5, 0.4336], ["Ga", 0.5, 0.8333, 0.4336], ["Ga", 0.5, 0.3333, 0.4336], ["Ga", 0.6667, 0.6667, 0.4336], ["Ga", 0.8333, 1.0, 0.4336], ["Ga", 0.6667, 0.1667, 0.4336], ["Ga", 0.8333, 0.5, 0.4336], ["Ga", 0.0, 0.8333, 0.4336], ["Ga", 1.0, 0.3333, 0.4336], ["N", 0.0, 0.5, 0.4199], ["N", 0.1667, 0.8333, 0.4199], ["N", 0.0, 0.0, 0.4199], ["N", 0.1667, 0.3333, 0.4199], ["N", 0.3333, 0.6667, 0.4199], ["N", 0.3333, 0.1667, 0.4199], ["N", 0.5, 0.5, 0.4199], ["N", 0.6667, 0.8333, 0.4199], ["N", 0.5, 0.0, 0.4199], ["N", 0.6667, 0.3333, 0.4199], ["N", 0.8333, 0.6667, 0.4199], ["N", 0.8333, 0.1667, 0.4199], ["Ga", 0.0, 0.5, 0.378], ["Ga", 0.1667, 0.8333, 0.378], ["Ga", 0.0, 0.0, 0.378], ["Ga", 0.1667, 0.3333, 0.378], ["Ga", 0.3333, 0.6667, 0.378], ["Ga", 0.3333, 0.1667, 0.378], ["Ga", 0.5, 0.5, 0.378], ["Ga", 0.6667, 0.8333, 0.378], ["Ga", 0.5, 0.0, 0.378], ["Ga", 0.6667, 0.3333, 0.378], ["Ga", 0.8333, 0.6667, 0.378], ["Ga", 0.8333, 0.1667, 0.378], ["N", 0.1667, 0.6667, 0.3643], ["N", 0.3333, 1.0, 0.3643], ["N", 0.1667, 0.1667, 0.3643], ["N", 0.3333, 0.5, 0.3643], ["N", 0.5, 0.8333, 0.3643], ["N", 0.5, 0.3333, 0.3643], ["N", 0.6667, 0.6667, 0.3643], ["N", 0.8333, 1.0, 0.3643], ["N", 0.6667, 0.1667, 0.3643], ["N", 0.8333, 0.5, 0.3643], ["N", 0.0, 0.8333, 0.3643], ["N", 1.0, 0.3333, 0.3643], ["H", 0.3333, 1.0, 0.3425], ["H", 0.1667, 0.1667, 0.3425], ["H", 0.3333, 0.5, 0.3425], ["H", 0.5, 0.8333, 0.3425], ["H", 0.6667, 0.6667, 0.3425], ["H", 0.6667, 0.1667, 0.3425], ["H", 0.8333, 0.5, 0.3425], ["H", 0.0, 0.8333, 0.3425], ["H", 1.0, 0.3333, 0.3425], ["Ga", 0.9998, 0.4952, 0.001], ["Ga", 0.1738, 0.834, 0.0019], ["Ga", 0.0053, 0.9975, 0.0005], ["Ga", 0.1658, 0.3362, 0.9991], ["Ga", 0.3326, 0.6659, 0.9981], ["Ga", 0.3367, 0.1694, 0.0014], ["Ga", 0.4986, 0.5015, 0.9952], ["Ga", 0.6683, 0.8338, 0.0042], ["Ga", 0.5014, 0.0037, 0.0006], ["Ga", 0.6654, 0.3364, 0.9991], ["Ga", 0.8393, 0.6632, 0.0], ["Ga", 0.8305, 0.1715, 0.9996], ["N", 0.168, 0.6624, 0.0142], ["N", 0.3353, 0.0024, 0.0153], ["N", 0.1641, 0.1669, 0.0127], ["N", 0.336, 0.5029, 0.0126], ["N", 0.5012, 0.8319, 0.0135], ["N", 0.5016, 0.3411, 0.0142], ["N", 0.6715, 0.667, 0.0113], ["N", 0.8375, 0.0012, 0.0117], ["N", 0.6641, 0.1689, 0.0143], ["N", 0.8359, 0.5007, 0.0148], ["N", 0.002, 0.8323, 0.0135], ["N", 0.9995, 0.3306, 0.0147], ["Ga", 0.1668, 0.6651, 0.0556], ["Ga", 0.334, 0.001, 0.0562], ["Ga", 0.1669, 0.1678, 0.0552], ["Ga", 0.3343, 0.5007, 0.0544], ["Ga", 0.4983, 0.8327, 0.0557], ["Ga", 0.501, 0.3352, 0.0551], ["Ga", 0.6663, 0.664, 0.055], ["Ga", 0.835, 0.0018, 0.0555], ["Ga", 0.6659, 0.1677, 0.0554], ["Ga", 0.8334, 0.4992, 0.0558], ["Ga", 0.0002, 0.8327, 0.0557], ["Ga", 0.0004, 0.3334, 0.0556], ["N", 0.0, 0.5, 0.0693], ["N", 0.1667, 0.8333, 0.0693], ["N", 0.0, 0.0, 0.0693], ["N", 0.1667, 0.3333, 0.0693], ["N", 0.3333, 0.6667, 0.0693], ["N", 0.3333, 0.1667, 0.0693], ["N", 0.5, 0.5, 0.0693], ["N", 0.6667, 0.8333, 0.0693], ["N", 0.5, 0.0, 0.0693], ["N", 0.6667, 0.3333, 0.0693], ["N", 0.8333, 0.6667, 0.0693], ["N", 0.8333, 0.1667, 0.0693], ["Ga", 0.0, 0.5, 0.1111], ["Ga", 0.1667, 0.8333, 0.1111], ["Ga", 0.0, 0.0, 0.1111], ["Ga", 0.1667, 0.3333, 0.1111], ["Ga", 0.3333, 0.6667, 0.1111], ["Ga", 0.3333, 0.1667, 0.1111], ["Ga", 0.5, 0.5, 0.1111], ["Ga", 0.6667, 0.8333, 0.1111], ["Ga", 0.5, 0.0, 0.1111], ["Ga", 0.6667, 0.3333, 0.1111], ["Ga", 0.8333, 0.6667, 0.1111], ["Ga", 0.8333, 0.1667, 0.1111], ["N", 0.1667, 0.6667, 0.1248], ["N", 0.3333, 1.0, 0.1248], ["N", 0.1667, 0.1667, 0.1248], ["N", 0.3333, 0.5, 0.1248], ["N", 0.5, 0.8333, 0.1248], ["N", 0.5, 0.3333, 0.1248], ["N", 0.6667, 0.6667, 0.1248], ["N", 0.8333, 1.0, 0.1248], ["N", 0.6667, 0.1667, 0.1248], ["N", 0.8333, 0.5, 0.1248], ["N", 0.0, 0.8333, 0.1248], ["N", 1.0, 0.3333, 0.1248], ["Ga", 0.1667, 0.6667, 0.1667], ["Ga", 0.3333, 1.0, 0.1667], ["Ga", 0.1667, 0.1667, 0.1667], ["Ga", 0.3333, 0.5, 0.1667], ["Ga", 0.5, 0.8333, 0.1667], ["Ga", 0.5, 0.3333, 0.1667], ["Ga", 0.6667, 0.6667, 0.1667], ["Ga", 0.8333, 1.0, 0.1667], ["Ga", 0.6667, 0.1667, 0.1667], ["Ga", 0.8333, 0.5, 0.1667], ["Ga", 0.0, 0.8333, 0.1667], ["Ga", 1.0, 0.3333, 0.1667], ["N", 0.0, 0.5, 0.1804], ["N", 0.1667, 0.8333, 0.1804], ["N", 0.0, 0.0, 0.1804], ["N", 0.1667, 0.3333, 0.1804], ["N", 0.3333, 0.6667, 0.1804], ["N", 0.3333, 0.1667, 0.1804], ["N", 0.5, 0.5, 0.1804], ["N", 0.6667, 0.8333, 0.1804], ["N", 0.5, 0.0, 0.1804], ["N", 0.6667, 0.3333, 0.1804], ["N", 0.8333, 0.6667, 0.1804], ["N", 0.8333, 0.1667, 0.1804], ["Ga", 0.0, 0.5, 0.2223], ["Ga", 0.1667, 0.8333, 0.2223], ["Ga", 0.0, 0.0, 0.2223], ["Ga", 0.1667, 0.3333, 0.2223], ["Ga", 0.3333, 0.6667, 0.2223], ["Ga", 0.3333, 0.1667, 0.2223], ["Ga", 0.5, 0.5, 0.2223], ["Ga", 0.6667, 0.8333, 0.2223], ["Ga", 0.5, 0.0, 0.2223], ["Ga", 0.6667, 0.3333, 0.2223], ["Ga", 0.8333, 0.6667, 0.2223], ["Ga", 0.8333, 0.1667, 0.2223], ["N", 0.1667, 0.6667, 0.236], ["N", 0.3333, 1.0, 0.236], ["N", 0.1667, 0.1667, 0.236], ["N", 0.3333, 0.5, 0.236], ["N", 0.5, 0.8333, 0.236], ["N", 0.5, 0.3333, 0.236], ["N", 0.6667, 0.6667, 0.236], ["N", 0.8333, 1.0, 0.236], ["N", 0.6667, 0.1667, 0.236], ["N", 0.8333, 0.5, 0.236], ["N", 0.0, 0.8333, 0.236], ["N", 1.0, 0.3333, 0.236], ["H", 0.3333, 1.0, 0.2578], ["H", 0.1667, 0.1667, 0.2578], ["H", 0.3333, 0.5, 0.2578], ["H", 0.5, 0.8333, 0.2578], ["H", 0.6667, 0.6667, 0.2578], ["H", 0.6667, 0.1667, 0.2578], ["H", 0.8333, 0.5, 0.2578], ["H", 0.0, 0.8333, 0.2578], ["H", 1.0, 0.3333, 0.2578], ["O", 0.7768, 0.1792, 0.844], ["Hf", 0.4345, 0.422, 0.7103], ["O", 0.7959, 0.5997, 0.6463], ["Hf", 0.4464, 0.7691, 0.868], ["O", 0.0603, 0.7937, 0.7593], ["O", 0.8726, 0.86, 0.7469], ["O", 0.8208, 0.5107, 0.7573], ["O", 0.4378, 0.3635, 0.8589], ["O", 0.2382, 0.6684, 0.6934], ["O", 0.0293, 0.3113, 0.8292], ["O", 0.439, 0.8217, 0.8275], ["O", 0.0537, 0.7473, 0.9121], ["O", 0.824, 0.191, 0.8991], ["O", 0.3411, 0.8831, 0.915], ["Si", 0.7018, 0.1474, 0.8756], ["O", 0.1602, 0.3787, 0.9615], ["O", 0.1858, 0.1315, 0.8444], ["Si", 0.2545, 0.1356, 0.6728], ["N", 0.8465, 0.8567, 0.6279], ["Hf", 0.7261, 0.918, 0.7635], ["O", 0.763, 0.7414, 0.8848], ["O", 0.4756, 0.44, 0.805], ["O", 0.9947, 0.135, 0.935], ["O", 0.6172, 0.4838, 0.9076], ["O", 0.8892, 0.9704, 0.8482], ["Si", 0.0146, 0.7779, 0.8201], ["Hf", 0.8688, 0.6763, 0.7339], ["O", 0.2922, 0.7617, 0.7577], ["N", 0.499, 0.6378, 0.8431], ["Si", 0.581, 0.0676, 0.7261], ["O", 0.6505, 0.1658, 0.6984], ["O", 0.9593, 0.6809, 0.6969], ["Hf", 0.3274, 0.4104, 0.7779], ["O", 0.7727, 0.8597, 0.9366], ["O", 0.6417, 0.2577, 0.8746], ["O", 0.4226, 0.3215, 0.7497], ["Si", 0.9948, 0.3434, 0.6507], ["O", 0.8393, 0.3736, 0.8054], ["O", 0.3097, 0.3326, 0.9123], ["Hf", 0.9439, 0.2857, 0.9328], ["O", 0.2464, 0.6845, 0.8722], ["O", 0.7862, 0.7971, 0.6905], ["O", 0.8093, 0.1822, 0.9623], ["O", 0.6841, 0.5319, 0.8437], ["O", 0.5063, 0.0192, 0.6405], ["O", 0.6041, 0.7932, 0.7307], ["Si", 0.3374, 0.8437, 0.9487], ["Hf", 0.0675, 0.6117, 0.6733], ["Hf", 0.7317, 0.4558, 0.8775], ["O", 0.0596, 0.5712, 0.7803], ["O", 0.0337, 0.4989, 0.635], ["Hf", 0.9354, 0.8218, 0.6623], ["O", 0.1649, 0.2111, 0.7867], ["O", 0.2279, 0.0669, 0.7438], ["O", 0.6609, 0.5922, 0.7257], ["O", 0.3353, 0.6928, 0.957], ["O", 0.1226, 0.4678, 0.9118], ["O", 0.4696, 0.914, 0.7145], ["Hf", 0.5331, 0.1645, 0.667], ["O", 0.4915, 0.6171, 0.6917], ["Si", 0.6369, 0.4689, 0.6521], ["N", 0.1786, 0.8105, 0.8108], ["Si", 0.902, 0.8655, 0.8702], ["Si", 0.9358, 0.9744, 0.9293], ["O", 0.5768, 0.3989, 0.6833], ["Si", 0.8962, 0.5153, 0.787], ["O", 0.1221, 0.3197, 0.6404], ["O", 0.4636, 0.6608, 0.9058], ["N", 0.554, 0.9918, 0.8815], ["O", 0.6416, 0.333, 0.6376], ["O", 0.9599, 0.4656, 0.9622], ["O", 0.0927, 0.0119, 0.6711], ["Si", 0.3846, 0.1597, 0.7565], ["Hf", 0.0187, 0.1286, 0.8215], ["N", 0.6733, 0.3827, 0.9604], ["Si", 0.8979, 0.3355, 0.834], ["Hf", 0.3073, 0.2098, 0.8802], ["Si", 0.4642, 0.703, 0.8124], ["O", 0.891, 0.6389, 0.8063], ["O", 0.4264, 0.1589, 0.9089], ["Hf", 0.2714, 0.017, 0.8241], ["O", 0.3325, 0.0273, 0.8659], ["N", 0.8645, 0.4716, 0.9123], ["Hf", 0.0626, 0.5862, 0.8908], ["O", 0.9945, 0.4061, 0.6821], ["O", 0.5028, 0.1321, 0.745], ["O", 0.6919, 0.0608, 0.7481], ["O", 0.5972, 0.7869, 0.7908], ["O", 0.2756, 0.2744, 0.69], ["N", 0.1852, 0.8215, 0.9626], ["O", 0.3488, 0.5077, 0.7388], ["Si", 0.8354, 0.4848, 0.9467], ["O", 0.0873, 0.7705, 0.6422], ["O", 0.4749, 0.9698, 0.9628], ["Si", 0.1623, 0.7398, 0.7765], ["Hf", 0.3032, 0.4947, 0.9322], ["Si", 0.4247, 0.0196, 0.8938], ["Hf", 0.3757, 0.7153, 0.724], ["Si", 0.5274, 0.5018, 0.8372], ["O", 0.5266, 0.5032, 0.6373], ["Si", 0.6417, 0.7094, 0.7072], ["O", 0.3715, 0.124, 0.7913], ["O", 0.9275, 0.4626, 0.8573], ["O", 0.3346, 0.1757, 0.6414], ["Si", 0.0444, 0.7908, 0.9441], ["O", 0.8882, 0.6574, 0.9584], ["O", 0.0517, 0.9386, 0.8078], ["Hf", 0.0564, 0.993, 0.7658], ["O", 0.9053, 0.0412, 0.7855], ["O", 0.987, 0.7936, 0.8539], ["N", 0.4914, 0.5232, 0.9545], ["O", 0.0193, 0.9249, 0.9525], ["Hf", 0.4887, 0.3321, 0.9391], ["O", 0.3335, 0.5764, 0.7954], ["O", 0.3486, 0.1953, 0.9639], ["Hf", 0.6352, 0.6698, 0.9195], ["O", 0.8481, 0.2189, 0.6384], ["O", 0.9945, 0.9616, 0.8977], ["O", 0.3576, 0.0912, 0.6889]]}, "definitions": "The barrier for holes is the channel's valence edge less the insulator's, and that for electrons is the insulator's conduction edge less the channel's. By our own rule, the glass's valence edge passes over one filled level for every 20 anions, which in oxides usually puts it 0.2 to 0.7 eV under the highest, and with nitrogen can put it further. Its conduction edge passes over up to as many empty levels that are spread over fewer than ten atoms.", "run_times": ["r²SCAN and HSE06 on the channel's crystal (4 atoms): 11 s on 16 vCPUs (Intel Xeon).", "melt, quench and vibrations of the glass with PET-MAD, 6 runs (110 atoms): 925 to 1,493 s each on 4 vCPUs (Intel Xeon).", "r²SCAN relaxation of the glass in the DFT code, 6 runs (110 atoms): 160 to 501 s each on 16 vCPUs (AMD EPYC).", "levels of the glass in the DFT code, once with HSE06 and twice with dielectric-dependent PBE0, 6 runs (110 atoms): 530 to 707 s each on 16 vCPUs (AMD EPYC, Intel Xeon).", "melt and quench of the insulator on the channel with PET-MAD, 10 runs (287 atoms): 1,069 to 3,709 s each on 16 vCPUs (AMD EPYC, Intel Xeon).", "r²SCAN relaxation of the stack in the DFT code, 10 runs (377 atoms): 346 to 1,302 s each on 16 vCPUs (AMD EPYC, Intel Xeon)."]}